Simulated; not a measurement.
{"formula": "TlThBr5", "space_group": "Immm", "property": "orbital make-up of the electronic states", "method": {"name": "r²SCAN+rVV10, with Löwdin's projections of the states", "program": "our DFT code", "known_error": "In our tests on 61 crystals, our DFT code and VASP agreed within 0.05 eV on a centre and 1 point on a share nine times in ten, but another choice of orbitals often changes a share by 10 to 60% of itself, and typically moves a centre by 0.1 eV, or by 0.3 for an early metal's d and 0.7 for a metal's p."}, "notes": ["Our DFT code projects the states on free atoms' orbitals, made orthogonal by Löwdin's method, and our own script averages over energy, so counts and shares are approximate.", "A shell's centre is the mean energy of the middle 80% of its filled states, over all its element's atoms, and its marks are the means around their 10% and 90% points. Its count includes its share of the bonds, so a formally empty shell has one too.", "Energies are from the valence-band top, and states are counted down to −12 eV, or −17 for Tl 6s, Tl 6p, Th 6d and Br 4p. A shell may have gaps between its marks, so its centre is a mean and needn't be a level. Weight in a distant band can pull a mark far out, and the centre too.", "The shares of the highest filled and the lowest empty state are means over any states that are degenerate with them. Those within 0.3 eV can differ, since a flatter band nearby can outweigh that state.", "In reality the 5f states of Th are much changed by spin–orbit coupling and by correlation, which are left out, so their figures are only a rough guide.", "The rest of the states lies in shells that aren't named, such as most elements' outer s, or in no orbital, as between the atoms. Most metals' empty p shells aren't projected on, so their neighbours' counts and shares take in part of that weight.", "The d shell of Th is wide enough to take in part of the neighbours' states, so its weight in the filled states can be too high.", "The f shell of Th is empty in the free atom, so its count is mixed in from other states, and its weight in the filled states depends much on the projection.", "r²SCAN puts the empty f levels of Th too low, so their share of the lowest empty states can be too high.", "These states are calculated without spin–orbit coupling, which would split Br 4p, Th 5f, Th 6d and Tl 6p.", "The remaining notes are on the crystal's structure and ground state.", "Without spin–orbit coupling, the gap in r²SCAN+rVV10 of a halide of Tl or Pb is typically about 10% too narrow.", "With spin–orbit coupling a gap in r²SCAN+rVV10 is usually too narrow, so it needn't be nearer the real one than the gap without."], "structure": {"cell": {"a": 5.795, "b": 9.232, "c": 11.994}, "sites": [["Tl", "2a", 0, 0, 0], ["Th", "2c", 0.5, 0.5, 0], ["Br", "2d", 0.5, 0, 0.5], ["Br", "4h", 0, 0.3047, 0.5], ["Br", "4i", 0, 0, 0.2679]], "relaxed_in": "r²SCAN+rVV10", "starting_structure": "a calculated one from the Alexandria database"}, "values": {"filled_shells": {"Tl 6s": {"electrons_per_atom": 2.0, "centre_eV": -3.28, "lower_mark_eV": -4.2, "upper_mark_eV": -0.4}, "Tl 6p": {"electrons_per_atom": 0.7, "centre_eV": null, "lower_mark_eV": null, "upper_mark_eV": -1.1}, "Th 6d": {"electrons_per_atom": 2.1, "centre_eV": null, "lower_mark_eV": null, "upper_mark_eV": -1.3}, "Th 5f": {"electrons_per_atom": 0.6, "centre_eV": -1.1, "lower_mark_eV": -2.2, "upper_mark_eV": -0.5}, "Br 4p": {"electrons_per_atom": 5.3, "centre_eV": -1.42, "lower_mark_eV": -2.8, "upper_mark_eV": -0.5}}, "shares_within_0.3_eV_of_the_valence_band_top_percent": {"Br 4p": 70, "Tl 6s": 23, "Th 5f": 3, "Th 6d": 2, "the rest": 2}, "shares_within_0.3_eV_of_the_conduction_band_bottom_percent": {"Th 5f": 68, "Th 6d": 21, "Tl 6p": 5, "Br 4p": 2, "the rest": 4}, "shares_of_the_highest_filled_state_percent": {"Br 4p": 69, "Tl 6s": 25, "Th 5f": 3, "Th 6d": 2, "the rest": 1}, "shares_of_the_lowest_empty_state_percent": {"Th 6d": 78, "Tl 6p": 17, "Br 4p": 2, "the rest": 3}}, "ground_state": {"method": "r²SCAN+rVV10", "program": "our DFT code", "energy_above_hull_meV_per_atom": 141, "magnetic_order": "none"}, "notes_on_the_results": {"notes": ["Part of Tl 6p lies far down, among the s bands, which pull its lower mark down to −13.4 eV, and can pull its centre too, which comes out at −3.73 eV, so neither is given as a value.", "Part of Th 6d lies far down, among the s bands, which pull its lower mark down to −13.7 eV, and can pull its centre too, which comes out at −3.46 eV, so neither is given as a value."]}, "run_times": {"this_property": ["Our DFT code, r²SCAN+rVV10 single point with density of states (7 atoms, 5×5×5 k-mesh, 12×12×12 k-mesh for the density of states): 39 s on 16 vCPUs (Intel Xeon)."]}}